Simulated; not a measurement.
{"material": "amorphous SiO₂/largely crystalline HfO₂ with an oxide layer of 50% Ag and 50% Tl", "family": "dipole layers between amorphous silica and largely crystalline hafnia", "design": {"dopant": "Ag", "codopant": "Tl", "share": 50}, "added_cations_1e14_per_cm2": {"Ag": 3.63, "Tl": 3.63}, "method": "Learned potentials made this structure. NEP89 quenched the two films, and PET-MAD relaxed them, and then, with every mass set to 25 u, melted the middle of the stack at 5000 K, held it at 3200 K for 4.5 ps, cooled it to 1400 K in 9 ps and then to 100 K, and relaxed it. r²SCAN at 500 eV (PAW, Γ point, dipole correction) then relaxed it for up to 12 steps, towards 0.12 eV/Å. Atoms tagged 0 stayed where the potentials put them, and those tagged 2 moved as one body. The undoped stacks' and crystalline oxides' values were calculated beforehand in the DFT code, with the same PAW files. A threshold shift is the vacuum step of a blank, which is the same stack with a layer of HfO₂, less this stack's.", "check_against_measurements": "This method missed its check: for six elements, differences between mean shifts were 0.32 V off, where 0.25 was allowed and predicting no change gives 0.44. That supports a large change's direction, and not its size. The other quantities are unchecked. No measured shift was compared for Ag. No measured shift was compared for Tl.", "limits": "There is no silicon channel, gate metal or fixed charge, and the layer was put at the interface by hand. The potentials have no explicit long-range electrostatics. PET-MAD's energies favour large dipoles more than r²SCAN's do, so it probably exaggerates differences between layers. The slab's free faces can set its gap. The melt's height is fixed by an assumed volume for each oxide, which the added thickness mostly repeats.", "note": "This is one small glass. Its step scatters from glass to glass by 0.6 to 1.2 V, depending on the layer, so only the mean of many is a prediction. A state's shares are as the DFT code divides it among the atoms, and another division would give other shares.", "zero_of_the_shifts": "The blank only adds HfO₂ to HfO₂, which should shift nothing, yet its vacuum step lies 0.26 ± 0.05 V from that of the stack with no layer, for an unknown cause. So the zero of these shifts is unsure by about that much, and those from the blank were mostly more negative than the measured ones.", "threshold_shift_of_all_cells_V": {"mean": -0.949, "standard_error": 0.081, "cells": 123, "mean_from_the_stack_with_no_layer": -0.672}, "r2SCAN": {"vacuum_step_hafnia_less_silica_eV": -1.791, "slab_gap_eV": 2.328, "highest_filled_state_shares": {"O": 0.43, "Si": 0.03, "Hf": 0.0, "Tl": 0.06, "Ag": 0.49}, "lowest_empty_state_shares": {"O": 0.28, "Si": 0.01, "Hf": 0.04, "Tl": 0.27, "Ag": 0.4}, "threshold_shift_V": 0.562, "largest_force_left_eV_per_angstrom": 0.085, "dopants": {"Ag": {"effective_coordination_number": 1.99, "oxygen_bond_angstrom": 2.082, "share_of_its_oxygens_on_Si": 0.62, "share_of_its_oxygens_on_Hf": 0.5}, "Tl": {"effective_coordination_number": 3.71, "oxygen_bond_angstrom": 2.73, "share_of_its_oxygens_on_Si": 0.71, "share_of_its_oxygens_on_Hf": 0.36}}, "Si_O_Si_bridges": 44, "oxygens_on_one_Si": 8, "O_O_bonds": 0}, "structure_from_the_learned_potentials": {"cell_angstrom": [10.5, 10.5, 29.0], "elements": "O Si O O Si Si O O O O O Si O Si O Si O O Si O O O O Si Si O Si O Si O Si O O O Si Si O O Si O O O Si O Si O Si Si Si O O O Si Si O O O Si O O O O O O O Si O O O O O O O O O Hf Hf O O O O O O O O Hf O O O O O O O Hf O O O O O O Hf Hf O O O O Hf O Hf Hf O O O Hf Hf O O O O Hf O O O Hf O Hf O O O Hf Hf Hf O Hf O Hf O Hf Hf Hf Hf O O Hf O Tl Tl O O Tl Tl O Ag Ag Ag Ag", "tags": "100000110010011000101101101111001010101110010001001100001110001000001010212211122222122112221212211112211111122111121221112122222222221111221111111111111111", "positions_angstrom": [[8.427, 9.179, 9.775], [5.124, 1.172, 6.381], [5.323, 3.706, 8.719], [8.865, 1.651, 6.084], [7.66, 2.62, 6.602], [10.136, 1.412, 7.054], [5.814, 3.742, 12.51], [3.337, 0.216, 10.889], [8.237, 4.099, 6.35], [4.528, 6.225, 8.725], [7.456, 8.504, 12.211], [8.641, 9.618, 8.211], [7.549, 8.554, 5.359], [3.436, 0.957, 12.324], [2.929, 2.49, 12.077], [0.167, 6.698, 8.745], [8.772, 8.165, 7.509], [3.753, 8.69, 9.186], [2.697, 9.849, 9.605], [9.89, 0.076, 7.932], [9.266, 4.214, 10.112], [5.026, 1.16, 12.727], [0.75, 8.021, 7.948], [9.196, 5.66, 10.834], [2.934, 10.405, 15.27], [2.434, 0.303, 8.244], [7.512, 8.134, 10.679], [7.828, 6.476, 10.599], [2.203, 3.618, 11.173], [3.281, 4.388, 10.186], [5.025, 7.752, 8.769], [9.002, 6.321, 5.54], [6.06, 1.914, 10.462], [10.246, 2.674, 8.082], [9.109, 1.546, 12.142], [6.013, 2.256, 8.916], [9.534, 0.212, 12.891], [3.163, 4.462, 7.321], [10.07, 2.854, 9.704], [1.431, 4.532, 12.33], [7.558, 1.802, 12.575], [3.552, 1.296, 6.0], [1.809, 5.321, 7.019], [2.686, 0.325, 13.652], [9.44, 5.14, 6.568], [1.423, 5.681, 8.572], [2.34, 0.419, 6.635], [10.458, 4.274, 13.058], [8.935, 7.883, 5.9], [7.305, 10.165, 7.486], [1.434, 9.089, 10.148], [10.007, 2.788, 12.665], [4.047, 4.688, 8.713], [1.264, 8.144, 6.399], [5.156, 1.198, 8.019], [0.493, 4.634, 6.299], [6.07, 8.062, 9.936], [6.088, 2.225, 12.054], [9.3, 1.645, 10.494], [9.471, 5.82, 8.046], [0.996, 1.225, 6.229], [10.416, 8.448, 5.496], [9.453, 5.407, 12.419], [2.024, 6.709, 6.153], [6.22, 2.295, 5.89], [6.49, 9.203, 6.438], [7.465, 2.416, 8.207], [5.609, 8.139, 7.293], [10.317, 6.73, 10.311], [2.268, 9.375, 6.112], [1.098, 2.95, 10.22], [5.518, 10.246, 5.703], [4.528, 5.084, 23.591], [3.377, 1.266, 19.198], [7.012, 10.333, 21.823], [8.487, 3.333, 23.21], [9.5, 6.946, 19.393], [3.48, 8.935, 18.823], [0.301, 5.032, 19.991], [1.762, 3.33, 21.825], [4.53, 8.582, 23.588], [7.009, 3.334, 21.828], [9.734, 3.342, 21.623], [4.53, 1.583, 23.588], [5.28, 6.6, 17.694], [5.897, 5.084, 22.118], [4.487, 10.335, 21.631], [5.462, 3.283, 17.826], [8.619, 1.305, 19.136], [1.762, 6.83, 21.827], [2.088, 1.578, 23.638], [9.782, 1.585, 23.576], [0.536, 1.7, 19.954], [0.648, 5.08, 22.11], [8.7, 8.751, 19.123], [7.342, 8.584, 23.639], [2.087, 5.078, 23.64], [5.774, 1.667, 19.995], [0.65, 8.567, 19.968], [0.294, 7.124, 17.773], [4.863, 10.312, 19.423], [0.652, 8.579, 22.107], [4.483, 6.835, 21.632], [5.225, 5.069, 19.848], [2.576, 3.613, 18.593], [2.032, 9.171, 15.95], [7.014, 1.822, 18.027], [0.727, 10.359, 18.056], [1.654, 8.54, 18.088], [0.652, 1.579, 22.107], [7.342, 1.582, 23.638], [2.023, 5.109, 16.17], [4.469, 9.937, 15.312], [1.744, 1.651, 18.07], [4.335, 3.154, 19.494], [2.088, 8.581, 23.638], [2.54, 1.199, 16.24], [7.011, 6.833, 21.828], [1.764, 10.33, 21.822], [1.325, 5.186, 17.981], [0.19, 2.878, 17.585], [7.753, 3.592, 18.949], [9.78, 5.085, 23.584], [9.665, 3.301, 19.443], [9.782, 8.581, 23.579], [8.488, 6.831, 23.211], [4.482, 3.338, 21.633], [9.735, 6.834, 21.622], [7.34, 5.083, 23.641], [3.233, 3.329, 23.217], [8.488, 10.331, 23.208], [5.899, 1.582, 22.116], [9.738, 10.334, 21.622], [3.234, 10.329, 23.214], [7.715, 6.246, 19.23], [6.64, 5.137, 18.063], [5.675, 8.542, 20.044], [4.419, 7.021, 19.452], [3.234, 6.829, 23.217], [5.9, 8.583, 22.116], [9.8, 10.269, 19.543], [5.997, 0.124, 17.854], [2.567, 6.578, 18.809], [9.208, 3.843, 16.258], [8.075, 2.209, 16.381], [3.604, 3.567, 15.264], [6.758, 10.296, 14.548], [7.488, 4.931, 16.207], [10.256, 4.366, 14.649], [5.267, 6.084, 11.967], [9.39, 8.311, 13.649], [9.672, 4.975, 17.866], [6.604, 4.264, 14.408], [0.324, 9.819, 11.592], [4.919, 8.242, 16.44], [2.215, 7.085, 15.554]]}, "structure_after_r2SCAN": {"cell_angstrom": [10.5, 10.5, 29.0], "elements": "O Si O O Si Si O O O O O Si O Si O Si O O Si O O O O Si Si O Si O Si O Si O O O Si Si O O Si O O O Si O Si O Si Si Si O O O Si Si O O O Si O O O O O O O Si O O O O O O O O O Hf Hf O O O O O O O O Hf O O O O O O O Hf O O O O O O Hf Hf O O O O Hf O Hf Hf O O O Hf Hf O O O O Hf O O O Hf O Hf O O O Hf Hf Hf O Hf O Hf O Hf Hf Hf Hf O O Hf O Tl Tl O O Tl Tl O Ag Ag Ag Ag", "tags": "100000110010011000101101101111001010101110010001001100001110001000001010212211122222122112221212211112211111122111121221112122222222221111221111111111111111", "positions_angstrom": [[8.414, 9.183, 9.772], [5.124, 1.172, 6.381], [5.323, 3.706, 8.719], [8.865, 1.651, 6.084], [7.66, 2.62, 6.602], [10.136, 1.412, 7.054], [5.979, 3.97, 12.269], [3.495, 0.358, 10.737], [8.237, 4.099, 6.35], [4.528, 6.225, 8.725], [7.493, 8.424, 12.208], [8.641, 9.618, 8.211], [7.549, 8.554, 5.359], [3.564, 1.088, 12.17], [2.922, 2.578, 12.041], [0.167, 6.698, 8.745], [8.772, 8.165, 7.509], [3.753, 8.69, 9.186], [2.75, 9.891, 9.598], [9.89, 0.076, 7.932], [9.317, 4.231, 10.111], [5.092, 1.415, 12.667], [0.75, 8.021, 7.948], [9.186, 5.685, 10.794], [3.349, 10.431, 14.933], [2.434, 0.303, 8.244], [7.519, 8.117, 10.657], [7.82, 6.471, 10.518], [2.222, 3.666, 11.082], [3.303, 4.419, 10.149], [5.025, 7.752, 8.769], [9.002, 6.321, 5.54], [6.181, 1.91, 10.444], [10.246, 2.674, 8.082], [9.184, 1.66, 12.178], [6.013, 2.256, 8.916], [9.57, 0.32, 12.928], [3.163, 4.462, 7.321], [10.103, 2.868, 9.693], [1.458, 4.689, 12.109], [7.637, 1.981, 12.598], [3.552, 1.296, 6.0], [1.809, 5.321, 7.019], [2.84, 0.321, 13.41], [9.44, 5.14, 6.568], [1.423, 5.681, 8.572], [2.34, 0.419, 6.635], [10.585, 4.41, 12.949], [8.935, 7.883, 5.9], [7.305, 10.165, 7.486], [1.513, 9.161, 10.231], [10.088, 2.904, 12.708], [4.047, 4.688, 8.713], [1.264, 8.144, 6.399], [5.156, 1.198, 8.019], [0.493, 4.634, 6.299], [6.046, 8.065, 9.967], [6.197, 2.406, 11.983], [9.349, 1.69, 10.532], [9.471, 5.82, 8.046], [0.996, 1.225, 6.229], [10.416, 8.448, 5.496], [9.443, 5.459, 12.392], [2.024, 6.709, 6.153], [6.22, 2.295, 5.89], [6.49, 9.203, 6.438], [7.465, 2.416, 8.207], [5.609, 8.139, 7.293], [10.312, 6.767, 10.304], [2.268, 9.375, 6.112], [1.143, 2.93, 10.159], [5.518, 10.246, 5.703], [5.116, 5.253, 23.134], [3.91, 1.434, 18.829], [7.6, 10.502, 21.367], [9.075, 3.502, 22.754], [10.117, 7.032, 18.91], [4.06, 9.09, 18.364], [0.948, 5.187, 19.556], [2.35, 3.499, 21.368], [5.118, 8.751, 23.131], [7.597, 3.503, 21.371], [10.322, 3.511, 21.166], [5.118, 1.752, 23.131], [5.908, 6.817, 17.288], [6.485, 5.253, 21.661], [5.075, 10.504, 21.174], [6.03, 3.438, 17.432], [9.126, 1.424, 18.747], [2.35, 6.999, 21.37], [2.676, 1.747, 23.181], [10.37, 1.754, 23.12], [1.097, 1.871, 19.518], [1.236, 5.25, 21.653], [9.286, 8.834, 18.588], [7.93, 8.753, 23.182], [2.675, 5.247, 23.183], [6.347, 1.836, 19.54], [1.198, 8.707, 19.534], [0.916, 7.278, 17.277], [5.397, 10.474, 18.978], [1.24, 8.748, 21.651], [5.071, 7.004, 21.176], [5.791, 5.231, 19.411], [3.141, 3.755, 18.11], [2.479, 9.208, 15.626], [7.553, 1.92, 17.584], [1.255, 10.516, 17.653], [2.212, 8.699, 17.665], [1.24, 1.748, 21.65], [7.93, 1.751, 23.181], [2.756, 5.224, 15.684], [4.859, 9.913, 14.783], [2.28, 1.797, 17.675], [4.868, 3.305, 19.063], [2.676, 8.75, 23.182], [3.122, 1.236, 15.923], [7.599, 7.002, 21.372], [2.352, 10.5, 21.365], [1.95, 5.359, 17.432], [0.713, 3.0, 17.165], [8.493, 3.722, 18.164], [10.368, 5.254, 23.127], [10.302, 3.487, 19.018], [10.37, 8.751, 23.122], [9.076, 7.0, 22.755], [5.07, 3.508, 21.176], [10.323, 7.003, 21.166], [7.928, 5.252, 23.184], [3.821, 3.498, 22.76], [9.076, 10.501, 22.752], [6.487, 1.752, 21.66], [10.326, 10.503, 21.166], [3.822, 10.498, 22.758], [8.348, 6.253, 18.908], [7.164, 5.293, 17.697], [6.251, 8.725, 19.593], [4.981, 7.214, 19.012], [3.822, 6.998, 22.76], [6.488, 8.753, 21.659], [10.308, 10.381, 19.083], [6.478, 0.264, 17.376], [3.166, 6.734, 18.321], [9.592, 3.949, 16.02], [8.505, 2.268, 15.885], [4.326, 3.547, 14.978], [7.301, 10.407, 14.458], [7.974, 5.158, 15.834], [10.671, 4.63, 14.519], [5.203, 6.426, 12.17], [9.532, 8.134, 13.57], [10.33, 5.193, 17.472], [7.051, 4.59, 14.014], [0.379, 9.896, 11.661], [5.452, 8.28, 15.892], [2.915, 7.178, 14.956]]}, "run_times": ["melt and quench of 2 cells with the learned potential PET-MAD, 64 runs (156 atoms): 1,989 to 6,281 s each on 4 vCPUs (AMD EPYC, Intel Xeon).", "r²SCAN relaxation, 124 runs (156 atoms): 122 to 889 s each on 16 vCPUs (AMD EPYC, Intel Xeon).", "HSE06 single point, 4 runs (156 atoms): 450 to 810 s each on 16 vCPUs (AMD EPYC, Intel Xeon)."]}